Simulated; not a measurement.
{"formula": "BaHgSnS4", "space_group": "Pnn2", "property": "refractive index and optical absorption", "method": {"name": "r²SCAN+rVV10 by independent particles, moved to HSE06's gap, without excitons, local fields, phonons or spin–orbit coupling", "program": "dft", "known_error": "In our tests on 54 crystals with direct gaps over 1.2 eV, it missed the refractive index measured below the gap by 3% on average, while Abbe numbers were about a quarter too high, and absorption near the edge was often only half the measured."}, "notes": ["If p, d or f levels of Hg form a band edge, spin–orbit coupling mixes them, which can brighten a weak or forbidden transition, though not one that parity forbids, and can shrink the spread between polarisations.", "The onsets share the error of HSE06's gap. In our tests on 150 semiconductors to which it gave 1 to 4 eV, HSE06 missed the measured gap by 0.3 eV on average, and was up to about 1 eV too narrow in ionic ones.", "The remaining notes are on the crystal's structure and ground state.", "The gap in r²SCAN+rVV10 is typically 20 to 30% too narrow, by our tests."], "caution": "The crystal's structure or ground state is in some doubt; see the notes after the results.", "values": {"refractive_index_at_long_wavelengths": 2.33, "electronic_permittivity": 5.45, "refractive_index_at_589_nm": 2.47, "refractive_index_at_589_nm_by_polarisation": {"along a": 2.42, "along b": 2.38, "along c": 2.6}, "birefringence_at_long_wavelengths": 0.183, "birefringence_at_589_nm": 0.219, "abbe_number": 13, "onset_of_direct_absorption_at_1_per_μm_eV": 3.34, "onset_above_band_gap_eV": 0.36, "onset_of_direct_absorption_at_10_per_μm_eV": 3.59, "direct_absorption_at_589_nm_per_μm": 0, "efficiency_of_an_ideal_solar_cell_0.5_μm_thick_by_direct_absorption_percent": 2.0}, "structure": {"cell": {"a": 10.795, "b": 10.88, "c": 6.637}, "sites": [["Ba", "2a", 0, 0, 0.0314], ["Ba", "2b", 0, 0.5, 0], ["Hg", "4c", 0.1754, 0.1971, 0.5523], ["Sn", "4c", 0.2114, 0.7622, 0.5316], ["S", "4c", 0.0495, 0.756, 0.769], ["S", "4c", 0.0964, 0.2567, 0.2299], ["S", "4c", 0.2267, 0.5798, 0.3182], ["S", "4c", 0.2346, 0.9279, 0.3041]], "relaxed_in": "r²SCAN+rVV10", "starting_structure": "a measured one from the Crystallography Open Database"}, "ground_state": {"method": "r²SCAN+rVV10", "program": "dft", "energy_above_hull_meV_per_atom": 3, "magnetic_order": "none"}, "notes_on_the_results": {"notes": ["Every transition is moved up by 0.62 eV, which makes the least direct gap 2.98 eV, as in HSE06. That is also its band gap.", "The transition across r²SCAN+rVV10's least direct gap, at Γ, is weak: its Kane energy 2|p|²/m is 0.02 eV, as a mean over polarisations (0.00 along a, 0.05 along b and 0.00 along c). The first transition at that point whose mean Kane energy is 1 eV or more lies 0.36 eV higher.", "Direct absorption that is under 1 per μm, but can still matter in a thick piece, begins at the least direct gap of 2.98 eV.", "Some polarisation reaches 1 per μm at 3.30 eV, and at 3.39 eV all of them do, a spread of 0.09 eV. By axis, it is first reached at 3.39 eV along a, 3.30 eV along b and 3.36 eV along c.", "Up to 10 eV, the mean ε₂, smoothed by 0.1 eV, has peaks of 5.6 at 4.5 eV and 8.6 at 6.0 eV.", "Sunlight (AM1.5G) offers 2.0 mA/cm² above the band gap of 2.98 eV, of which a film 500 nm thick on a mirror, with no reflection at its front, absorbs 0.8. With only the radiative loss of a perfect absorber with that gap, a film's efficiency would be 2.0%.", "The remaining notes are on the crystal's structure and ground state.", "The crystal's relaxation moved far from the starting structure."]}, "run_times": {"this_property": ["HSE06 single point with band energies (28 atoms, 12 k-points, bands at 6 k-points): 41 s on 32 vCPUs (AMD EPYC).", "r²SCAN+rVV10 single point with independent-particle optics (28 atoms, 24 k-points, 12-point k-mesh for the optics, 294 bands, k·p interpolation between the k-points): 50 s on 16 vCPUs (AMD EPYC).", "r²SCAN+rVV10 single point with independent-particle optics (28 atoms, 24 k-points, 1 k-point for the optics, 71 empty bands): 38 s on 16 vCPUs (AMD EPYC).", "Together these used 45 vCPU-minutes."]}}